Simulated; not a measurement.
{"formula": "BPBr6", "space_group": "Pnma", "property": "relaxed structure and formation energy", "method": {"name": "r²SCAN+rVV10", "program": "dft", "known_error": "On crystals of molecules or chains in our tests, it missed measured formation enthalpies by 0.07 eV per atom and volumes by 3% on average. Its competing phases and elements may have used any of our builds. Put on one zero, their energies agreed within 0.13 meV per atom in nine of ten, but about one magnetic run in fifty ended in another state."}, "notes": ["A learned potential took the relaxation's first steps, and DFT finished it. No distortion of lower symmetry was looked for, except any that an order of spins or orbitals brings, so the crystal may be unstable against one.", "The hull is built from a list of measured and predicted phases of these elements, in the same method. Most of those were relaxed by a learned potential and then loosely by DFT, which in a few left the potential's cell as it was.", "The cohesive energy is relative to free atoms, and not to free molecules.", "A label such as Br1 counts that element's sites, in the structure's order.", "Our list of phases has no other structure of this formula, so none was compared.", "In a crystal of molecules, the gap in r²SCAN+rVV10 was typically 35 to 45% narrower than by G₀W₀ in our tests."], "values": {"formation_energy_eV_per_atom": -0.516, "energy_above_hull_meV_per_atom": 0, "cohesive_energy_eV_per_atom": 2.86, "band_gap_eV": 3.09, "gap_is_direct": false, "least_direct_gap_eV": 3.13, "density_g_per_cm3": 3.72, "volume_Å3_per_atom": 29.09, "magnetic_order": "none", "dimensions_of_bonding": 0, "is_polar": false, "nearest_neighbours_Å": {"B–Br": 1.99, "B–P": 1.99, "P–Br": 2.17}, "neighbours": {"B": "3 Br (2 at 1.99 and 1 at 2.00 Å) and 1 P at 1.99 Å", "P": "1 B at 1.99 Å and 3 Br at 2.17 Å", "Br1": "1 B at 2.00 Å", "Br2": "1 P at 2.17 Å", "Br3": "1 P at 2.17 Å", "Br4": "1 B at 1.99 Å"}, "lowest_mixture_of_other_formulas": [{"formula": "BBr3", "space_group": "P6_3/m", "share_of_atoms": 0.5, "formation_energy_eV_per_atom": -0.555, "structure_is_from": "the Materials Project"}, {"formula": "PBr3", "space_group": "Pnma", "share_of_atoms": 0.5, "formation_energy_eV_per_atom": -0.396, "structure_is_from": "the Materials Project"}], "energy_above_that_mixture_meV_per_atom": -40}, "structure": {"cell": {"a": 12.113, "b": 11.001, "c": 6.985}, "sites": [["B", "4c", 0.1472, 0.25, 0.0715], ["P", "4c", 0.1025, 0.25, 0.7966], ["Br", "4c", 0.0035, 0.25, 0.2123], ["Br", "4c", 0.2417, 0.25, 0.6017], ["Br", "8d", 0.0045, 0.0906, 0.729], ["Br", "8d", 0.2343, 0.0983, 0.1048]], "relaxed_in": "r²SCAN+rVV10", "before_relaxation": {"source": "a calculated one from the Materials Project", "space_group": "Pnma", "cell": {"a": 12.537, "b": 11.269, "c": 7.2}, "sites": [["B", "4c", 0.1439, 0.25, 0.0688], ["P", "4c", 0.1006, 0.25, 0.8007], ["Br", "4c", 0.0049, 0.25, 0.2047], ["Br", "4c", 0.2351, 0.25, 0.6116], ["Br", "8d", 0.006, 0.0948, 0.733], ["Br", "8d", 0.2283, 0.1022, 0.1017]]}}, "notes_on_the_results": {"notes": ["The strongest bonds, judged by their lengths, form separate BPBr₆ groups, and the shortest contact between those is Br–Br at 3.75 Å.", "The formation energy is relative to α-rhombohedral B, black P (measured enthalpies usually start from red P or else from white P, which lies higher) and solid Br₂.", "The relaxed crystal is itself among the listed phases, one from the Materials Project, and the Materials Project or the COD lists a sample in its space group.", "No moments survive from a start with parallel spins.", "The band gap is indirect, from the zone-boundary point k = (0, 0, 0.5) to Γ. The least direct gap lies at Γ. Here k is in the reciprocal axes of the conventional cell."]}, "run_times": {"relaxation_and_ground_state": ["The learned potential PET-MAD, first guess at the structure, which DFT may not use (32 atoms): 16 s on 4 vCPUs (AMD EPYC).", "r²SCAN+rVV10 single point (32 atoms, 8 k-points, spin-polarised): 13 s on 16 vCPUs (AMD EPYC).", "r²SCAN+rVV10 relaxation, 2 runs (32 atoms): 19 s (54 k-points, 2 steps) and 20 s (8 k-points, 7 steps) on 16 vCPUs (AMD EPYC).", "r²SCAN+rVV10 single point with band energies, 2 runs (32 atoms, 12 k-points): 13 s (bands at 15 k-points) and 21 s (bands at 40 k-points) on 16 vCPUs (AMD EPYC).", "Together these used 24 vCPU-minutes."]}}